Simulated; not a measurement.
{"formula": "Mg2C3", "space_group": "Pnnm", "property": "point defect", "of": {"defect": "N on C's site", "site": ["C", "4g", 0.207, 0.8827, 0]}, "method": {"name": "r²SCAN supercell at one k-point, searched from several starting structures in PBEsol, corrected for its size, and set against HSE06's band edges", "program": "VASP 6.6.1, with our DFT code for the band edges and the permittivity, and pydefect 0.10.1 for the correction", "known_error": "Twenty donors' levels were 0.15 eV from measured ones on average, but the seven deeper than 0.1 eV were 0.4 off and the worst 1.4; formation energies were 0.5 eV off for Schottky and Frenkel pairs, nearly all in halides, and a like calculation of neutral oxygen vacancies was 0.8 eV off."}, "notes": ["Charges from +1 to −1 were calculated, in a supercell of 80 atoms whose images lie 10.5 Å apart. There, at one mean-value k-point, away from Γ, VASP relaxed eleven defect structures with PBEsol, and then, with r²SCAN, the best at each charge that the defect held. A relaxation stops, often at its first step in the second functional, once it is predicted to gain under 4 meV more in the first or 8 meV in the second, and that gain is counted. One that runs out of steps may have up to 50 meV left. The size correction (after Kumagai and Oba) uses a static permittivity of 6.7 to 14.2 by axis. Of two sites it is on the one that is lowest at a charge of +1, by 2.05 eV in PBEsol. Its other charges were started only there, and on another site its levels may differ.", "The remaining notes are on the crystal's structure and ground state.", "The gap in r²SCAN is typically 20 to 30% too narrow, by our tests."], "caution": "Some of these results are doubtful; see the notes after them.", "structure": {"cell": {"a": 5.264, "b": 6.401, "c": 3.718}, "sites": [["Mg", "4g", 0.3917, 0.2089, 0], ["C", "2a", 0, 0, 0], ["C", "4g", 0.207, 0.8827, 0]], "relaxed_in": "r²SCAN", "starting_structure": "a calculated one from the Materials Project"}, "values": {"host_band_gap_eV": 2.42, "stable_charges": [1, 0], "further_charges_may_be_stable": true, "transition_levels": [{"charges": "+1/0", "above_valence_band_eV": null, "below_conduction_band_eV": null}], "formation_energy_with_fermi_level_at_valence_band_top_eV": {"+1": -0.23, "0": null, "-1": 4.02}, "formation_energy_with_fermi_level_in_mid_gap_eV": 0.98, "growth_for_these_energies": {"favours_the_defect": "most", "chemical_potentials_from_elements_at_0_K_eV": {"N": -2.31, "C": 0.0}, "in_equilibrium_with": ["the phases into which the crystal would decompose, in its place", "elemental C", "elemental Mg", "solid Mg₃N₂ from the Materials Project"]}, "unpaired_electrons": {"+1": 0, "0": 1}}, "ground_state": {"method": "r²SCAN", "program": "our DFT code", "energy_above_hull_meV_per_atom": 59, "magnetic_order": "none"}, "notes_on_the_results": {"notes": ["Aligned by the mean electrostatic potential, HSE06's valence-band top lies 0.37 eV below r²SCAN's, and its conduction-band bottom 0.07 eV above r²SCAN's, whose gap is 1.98 eV with the supercell's settings. Unless it is said below, a deep level stays put while those edges move, so its depth changes by that edge's shift.", "It isn't known whether the defect can turn negative.", "At a charge of +1, it has 1 C at 1.28 Å, where C had 1 C at 1.32 Å. At a charge of 0 the defect has the localised electron. 27% of its orbital is on one C, with 22% on another C and 19% on one N nearby. The first C's bond to N, of 1.28 Å, lengthens by 0.07 Å, and its bond to C, of 1.29 Å, lengthens by 0.06 Å. The angle between those two bonds closes from 179° to 150°.", "These energies put the crystal 59 meV per atom above its competing phases of other formulas, so it is taken as level with them, which narrows the chemical potentials' range or fixes them.", "The following capture's numbers are only for information, and aren't settled, since the energy of one of its two charges isn't. At a charge of 0 the defect can capture a hole from the valence-band top, which frees 1.76 eV. The atoms then move, by 1.7 amu^½ Å in mass-weighted distance, and give 1.32 eV to phonons, so the emission peaks at 0.44 eV. Of that relaxation, 0.16 eV is the correction for the cell's size, mostly for the ions' polarisation beyond it. The motion and its forces are only those within the cell. By the forces that set off that motion, the phonons' mean energy is 82 meV, and so the Huang–Rhys factor is 16. That makes the band 0.78 eV wide at half its height in the cold, and 0.81 eV at 300 K. The two states' parabolas cross 0.04 eV up, which is the classical barrier to capture without light. Any error in HSE06's gap passes into these energies.", "At a charge of 0 the electron is loosely trapped. In our tests such ones came out up to 1.1 eV deeper than in HSE06, so that charge's energy and levels aren't settled.", "These numbers aren't settled, and are only for information. With the Fermi level at the valence-band top, the formation energy came out at 1.53 eV at a charge of 0. A localised carrier's energy is from an orbital of the distorted cell without it, and moves with its band edge from r²SCAN to HSE06. Counted from the valence-band top, the runs put the level (+1/0) at 1.76 eV.", "N₂ is taken as no richer than at 1000 K and 1 bar, and all else is at 0 K. With the Fermi level less than 0.23 eV above the valence-band top its energy is below zero, so it would form until it had pushed the Fermi level back. No growth is in equilibrium with so unstable a crystal. Its own atoms' chemical potentials are on average 0.06 eV higher than those that are used, and one element's may be many times that, which would shift the formation energies, but not the levels.", "Only the nearest neighbours are listed, so longer bonds may be left out. HSE06 often makes so wide a gap too narrow, by a few tenths of an eV or, in the widest, by over 2 eV, so levels may lie further from one edge or both than is given, and one just inside the true gap may be missed. The edges' error also passes into the formation energies of charged states, and of those with a shallow or localised carrier."]}, "run_times": {"this_property": ["Our DFT code, r²SCAN single point (10 atoms, 72 k-points): 3 s on 4 vCPUs (AMD EPYC 9R45).", "Our DFT code, HSE06 single point with band energies (10 atoms, 90 k-points, bands at 3 k-points): 19 s on 16 vCPUs (AMD EPYC).", "Our DFT code, r²SCAN single point with band energies (10 atoms, 192 k-points, bands at 4 k-points): 8 s on 4 vCPUs (Intel Xeon Platinum 8259CL).", "Our DFT code, r²SCAN DFPT Γ-point phonons, permittivity and Born charges with their ground state (10 atoms, 120 k-points, further k-points of its own for the field's response): 36 s on 4 vCPUs (AMD EPYC).", "pydefect, finite-size charge corrections, 14 runs: 2 to 3 s each on 4 vCPUs, summing to 29 s.", "Its runs, timed or not, include those on the perfect crystal, and any on an element, but not those behind its hull of competing phases."]}}